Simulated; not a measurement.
{"material": "amorphous SiO₂/largely crystalline HfO₂ with an oxide layer of 50% Pr and 50% Ti, at 3.6×10¹⁴ cations/cm²", "family": "thinner and thicker dipole layers between amorphous silica and largely crystalline hafnia", "design": {"dopant": "Pr", "codopant": "Ti", "share": 50, "cations": 4}, "added_cations_1e14_per_cm2": {"Pr": 1.81, "Ti": 1.81}, "method": "Learned potentials made this structure. NEP89 quenched the two films, and PET-MAD relaxed them, and then, with every mass set to 25 u, melted the middle of the stack at 5000 K, held it at 3200 K for 4.5 ps, cooled it to 1400 K in 9 ps and then to 100 K, and relaxed it. r²SCAN in our DFT code at 500 eV (PAW, Γ point, dipole correction) then relaxed it for up to 12 steps, towards 0.12 eV/Å. Atoms tagged 0 stayed where the potentials put them, and those tagged 2 moved as one body. The undoped stacks' and crystalline oxides' values were calculated beforehand in our DFT code, with the same PAW files. A threshold shift is the vacuum step of a blank, which is the same stack with a layer of HfO₂, less this stack's. The learned potential is poor for open 4f shells, so it melted La in place of Pr, and only the DFT relaxation tells the two apart. There Pr is trivalent, with its 4f electrons held in the core, so their levels are left out of the gap. The blank's layer has as many cations as this one. What HSE06 adds to the blank is taken from a blank with eight. No cell was tested for whether bonds still join the silica to the hafnia.", "check_against_measurements": "At this dose the method failed its check. With La, Al and Y, mean shifts from the blank were 0.165 V off, where predicting no shift gives 0.166, though the three came out in the measured order. From the stack with no layer, which wasn't the check's zero, they were 0.05 V off. The measured values were interpolated or scaled from other doses, and the other elements and quantities are unchecked at this one. No measured shift was compared for Pr. Measured with Ti alone, in other stacks: about +0.25 V for 1 nm of its oxide (Maeng et al., Applied Physics Letters 96, 082905, 2010).", "limits": "There is no silicon channel, gate metal or fixed charge, and the layer was put at the interface by hand. The potentials have no explicit long-range electrostatics. PET-MAD's energies favour large dipoles more than r²SCAN's do, so it probably exaggerates differences between layers. The slab's free faces can set its gap. The melt's height is fixed by an assumed volume for each oxide, which the added thickness mostly repeats.", "note": "This is one small glass. Its step scatters from glass to glass by 0.6 to 1.2 V, depending on the layer, so only the mean of many is a prediction. A state's shares are as our DFT code divides it among the atoms, and another division would give other shares.", "caution": "Some of these results are doubtful; see the notes after them.", "zero_of_the_shifts": "The blank only adds HfO₂ to HfO₂, which should shift nothing, yet its vacuum step lies 0.21 ± 0.05 V from that of the stack with no layer, for an unknown cause. So the zero of these shifts is unsure by about that much, and those from the blank were mostly more negative than the measured ones.", "threshold_shift_of_all_cells_V": {"mean": -0.266, "standard_error": 0.067, "cells": 128, "mean_from_the_stack_with_no_layer": -0.053}, "r2SCAN": {"vacuum_step_hafnia_less_silica_eV": -1.005, "slab_gap_eV": 3.373, "highest_filled_state_shares": {"O": 0.95, "Si": 0.02, "Hf": 0.0, "Pr": 0.02, "Ti": 0.0}, "lowest_empty_state_shares": {"O": 0.2, "Si": 0.01, "Hf": 0.03, "Pr": 0.0, "Ti": 0.76}, "threshold_shift_V": -0.877, "largest_force_left_eV_per_angstrom": 0.078, "dopants": {"Pr": {"effective_coordination_number": 4.45, "oxygen_bond_angstrom": 2.36, "share_of_its_oxygens_on_Si": 0.56, "share_of_its_oxygens_on_Hf": 0.33}, "Ti": {"effective_coordination_number": 4.01, "oxygen_bond_angstrom": 1.84, "share_of_its_oxygens_on_Si": 0.38, "share_of_its_oxygens_on_Hf": 0.5}}, "Si_O_Si_bridges": 43, "oxygens_on_one_Si": 10, "O_O_bonds": 0}, "structure_from_the_learned_potentials": {"cell_angstrom": [10.5, 10.5, 28.0], "elements": "O O Si O O O O Si O O O Si O O O Si O Si Si O O O O O O O Si O Si Si O O O Si O O Si O Si O Si O O O O Si O O Si O Si O O O O Si O O Si O O Si Si O O Si Si O Si Si O O O Hf O Hf O Hf Hf Hf Hf Hf O O O O O Hf O O O O O O O Hf O Hf O Hf O Hf O O Hf O Hf O Hf O O O Hf O O O O Hf O O O O O Hf O Hf Hf O O O Hf O Hf O O O O Hf O Hf O O O O Pr Pr Ti O O O O O O O Ti", "tags": "01110110011110011111010011011001010100000110011000001100011110110000110111122212122222121112121122212221112212111122212212121121121111112222212111111111111", "positions_angstrom": [[8.967, 6.445, 8.311], [0.998, 8.475, 11.602], [0.307, 2.335, 11.302], [5.076, 6.807, 9.854], [9.405, 0.626, 8.197], [7.765, 7.245, 10.37], [8.144, 5.714, 12.591], [9.169, 3.607, 6.442], [5.308, 5.463, 5.484], [5.475, 1.529, 11.295], [9.102, 1.184, 14.33], [7.811, 7.242, 11.974], [6.22, 7.56, 12.3], [7.286, 8.563, 8.075], [1.901, 3.538, 7.724], [0.115, 8.096, 12.953], [7.415, 0.491, 9.896], [1.964, 4.264, 9.159], [9.012, 0.167, 9.661], [2.699, 9.555, 9.81], [4.008, 9.13, 7.564], [3.54, 4.743, 9.346], [6.119, 5.39, 7.916], [0.86, 5.498, 8.985], [5.512, 9.368, 10.574], [9.254, 2.213, 17.345], [3.455, 10.267, 8.56], [7.033, 2.125, 13.263], [2.48, 9.136, 11.373], [6.698, 5.622, 6.364], [3.082, 10.198, 5.402], [10.002, 1.072, 10.624], [2.336, 0.606, 7.736], [7.481, 1.169, 14.477], [7.866, 4.524, 6.017], [9.541, 4.235, 14.506], [9.377, 0.523, 6.57], [7.292, 7.122, 6.009], [1.704, 3.716, 6.122], [3.676, 7.601, 5.268], [1.979, 0.696, 6.141], [3.605, 7.93, 11.707], [6.976, 7.48, 15.419], [3.804, 6.419, 7.448], [4.608, 0.813, 9.082], [5.034, 4.3, 14.295], [7.111, 3.662, 11.218], [8.884, 2.026, 6.118], [8.414, 7.812, 8.986], [9.402, 3.874, 8.028], [4.685, 5.792, 8.639], [0.396, 0.261, 5.993], [1.285, 3.222, 10.299], [0.879, 2.308, 15.423], [2.661, 4.949, 5.559], [9.754, 5.168, 8.932], [0.123, 4.007, 5.76], [9.594, 3.257, 12.065], [6.106, 2.74, 12.126], [8.446, 4.638, 16.873], [9.224, 5.013, 10.399], [7.172, 8.71, 6.441], [8.48, 4.385, 11.642], [2.758, 10.325, 12.385], [8.358, 9.813, 6.072], [4.127, 9.036, 5.947], [3.829, 6.07, 5.865], [2.122, 2.226, 5.565], [5.108, 7.879, 11.085], [5.792, 0.413, 10.179], [5.762, 9.239, 5.775], [9.32, 9.05, 9.588], [4.04, 8.934, 14.737], [3.942, 3.31, 17.149], [0.321, 6.863, 18.812], [3.904, 9.326, 21.197], [0.403, 5.444, 22.677], [2.151, 1.489, 22.3], [2.175, 5.858, 18.486], [7.4, 4.082, 21.207], [5.533, 5.712, 18.697], [2.153, 6.741, 22.305], [9.142, 5.492, 20.725], [7.404, 7.89, 22.732], [9.14, 0.241, 20.714], [0.402, 7.887, 22.727], [0.237, 4.31, 18.892], [0.402, 4.078, 21.202], [0.456, 6.613, 13.465], [3.949, 6.825, 18.459], [7.433, 9.471, 19.032], [5.655, 8.211, 20.916], [6.607, 4.636, 14.667], [2.151, 5.491, 20.721], [2.149, 4.399, 17.065], [0.363, 8.302, 17.319], [7.4, 2.637, 22.729], [7.402, 9.328, 21.197], [9.149, 2.965, 20.913], [9.105, 5.641, 18.559], [9.151, 8.211, 20.913], [0.401, 9.327, 21.198], [7.397, 0.195, 22.671], [7.422, 1.469, 18.87], [7.652, 8.336, 17.239], [0.532, 1.492, 18.895], [9.148, 1.491, 22.299], [5.65, 2.965, 20.915], [2.116, 0.18, 18.545], [5.654, 5.494, 20.723], [4.315, 3.147, 15.204], [1.808, 7.03, 16.776], [7.248, 2.951, 17.473], [1.685, 9.794, 16.806], [3.904, 0.192, 22.67], [2.154, 2.962, 20.91], [0.402, 2.635, 22.722], [9.214, 0.559, 18.603], [5.649, 0.242, 20.711], [3.903, 7.886, 22.727], [5.963, 9.492, 16.823], [2.152, 8.212, 20.913], [3.864, 4.322, 19.075], [5.654, 6.741, 22.31], [0.672, 9.073, 14.146], [8.234, 5.577, 15.136], [5.65, 1.488, 22.3], [9.25, 7.022, 16.72], [2.556, 1.835, 17.482], [0.394, 0.194, 22.67], [5.758, 0.186, 18.587], [3.932, 9.882, 19.033], [0.691, 2.877, 17.424], [7.285, 6.826, 18.501], [0.418, 9.484, 19.058], [7.459, 4.305, 19.149], [7.399, 5.445, 22.687], [9.151, 6.742, 22.309], [3.899, 2.634, 22.729], [3.902, 4.078, 21.204], [2.149, 0.239, 20.717], [9.186, 9.647, 17.086], [3.902, 5.444, 22.679], [5.232, 1.931, 17.849], [2.184, 0.312, 14.471], [2.486, 6.984, 14.576], [5.776, 8.919, 15.02], [0.976, 1.961, 12.733], [8.967, 8.189, 12.609], [4.996, 3.705, 12.761], [7.024, 1.795, 15.865], [6.781, 10.21, 14.248], [5.688, 4.451, 17.181], [4.189, 5.646, 14.387], [10.2, 2.61, 14.089]]}, "structure_after_r2SCAN": {"cell_angstrom": [10.5, 10.5, 28.0], "elements": "O O Si O O O O Si O O O Si O O O Si O Si Si O O O O O O O Si O Si Si O O O Si O O Si O Si O Si O O O O Si O O Si O Si O O O O Si O O Si O O Si Si O O Si Si O Si Si O O O Hf O Hf O Hf Hf Hf Hf Hf O O O O O Hf O O O O O O O Hf O Hf O Hf O Hf O O Hf O Hf O Hf O O O Hf O O O O Hf O O O O O Hf O Hf Hf O O O Hf O Hf O O O O Hf O Hf O O O O Pr Pr Ti O O O O O O O Ti", "tags": "01110110011110011111010011011001010100000110011000001100011110110000110111122212122222121112121122212221112212111122212212121121121111112222212111111111111", "positions_angstrom": [[8.967, 6.445, 8.311], [0.999, 8.452, 11.536], [0.313, 2.3, 11.263], [5.087, 6.796, 9.85], [9.405, 0.626, 8.197], [7.766, 7.236, 10.369], [8.119, 5.637, 12.581], [9.169, 3.607, 6.442], [5.308, 5.463, 5.484], [5.45, 1.48, 11.275], [9.071, 0.986, 14.159], [7.817, 7.178, 11.974], [6.224, 7.516, 12.297], [7.286, 8.563, 8.075], [1.901, 3.538, 7.724], [0.155, 7.989, 12.882], [7.417, 0.467, 9.888], [1.963, 4.264, 9.158], [9.014, 0.146, 9.652], [2.718, 9.547, 9.809], [4.008, 9.13, 7.564], [3.54, 4.743, 9.338], [6.119, 5.39, 7.916], [0.86, 5.498, 8.985], [5.518, 9.339, 10.564], [9.221, 1.823, 17.321], [3.455, 10.267, 8.56], [7.01, 2.036, 13.206], [2.489, 9.106, 11.365], [6.698, 5.622, 6.364], [3.082, 10.198, 5.402], [10.021, 1.025, 10.602], [2.336, 0.606, 7.736], [7.455, 0.99, 14.34], [7.866, 4.524, 6.017], [9.498, 4.053, 14.424], [9.377, 0.523, 6.57], [7.292, 7.122, 6.009], [1.704, 3.716, 6.122], [3.676, 7.601, 5.268], [1.979, 0.696, 6.141], [3.612, 7.896, 11.702], [6.969, 7.256, 15.303], [3.804, 6.419, 7.448], [4.608, 0.813, 9.082], [4.956, 4.108, 14.295], [7.075, 3.627, 11.196], [8.884, 2.026, 6.118], [8.414, 7.812, 8.986], [9.402, 3.874, 8.028], [4.685, 5.792, 8.639], [0.396, 0.261, 5.993], [1.281, 3.209, 10.278], [0.798, 2.041, 15.37], [2.661, 4.949, 5.559], [9.754, 5.168, 8.932], [0.123, 4.007, 5.76], [9.566, 3.179, 11.998], [6.076, 2.692, 12.096], [8.42, 4.264, 16.826], [9.203, 4.991, 10.389], [7.172, 8.71, 6.441], [8.46, 4.325, 11.613], [2.764, 10.269, 12.4], [8.358, 9.813, 6.072], [4.127, 9.036, 5.947], [3.829, 6.07, 5.865], [2.122, 2.226, 5.565], [5.115, 7.856, 11.084], [5.793, 0.382, 10.164], [5.762, 9.239, 5.775], [9.331, 9.035, 9.576], [4.043, 8.806, 14.7], [3.914, 2.925, 17.097], [0.265, 6.468, 18.756], [3.872, 8.906, 21.14], [0.371, 5.025, 22.62], [2.12, 1.07, 22.243], [2.118, 5.459, 18.429], [7.368, 3.662, 21.15], [5.488, 5.322, 18.65], [2.121, 6.322, 22.248], [9.111, 5.072, 20.668], [7.373, 7.47, 22.675], [9.108, -0.178, 20.657], [0.37, 7.468, 22.67], [0.189, 3.912, 18.851], [0.37, 3.659, 21.145], [0.567, 6.503, 13.322], [3.892, 6.42, 18.422], [7.384, 9.067, 18.976], [5.623, 7.792, 20.859], [6.537, 4.412, 14.647], [2.119, 5.071, 20.664], [2.111, 3.984, 17.058], [0.323, 7.912, 17.273], [7.368, 2.217, 22.672], [7.37, 8.908, 21.14], [9.117, 2.546, 20.856], [9.05, 5.248, 18.513], [9.119, 7.792, 20.856], [0.369, 8.907, 21.141], [7.365, -0.225, 22.614], [7.385, 1.07, 18.818], [7.611, 7.991, 17.174], [0.524, 1.087, 18.836], [9.116, 1.071, 22.242], [5.618, 2.545, 20.858], [2.096, -0.225, 18.472], [5.622, 5.074, 20.666], [4.253, 2.887, 15.138], [1.742, 6.619, 16.706], [7.223, 2.575, 17.433], [1.673, 9.373, 16.744], [3.872, -0.228, 22.613], [2.122, 2.542, 20.853], [0.37, 2.215, 22.665], [9.186, 0.174, 18.564], [5.617, -0.178, 20.654], [3.871, 7.467, 22.67], [6.001, 9.236, 16.718], [2.12, 7.792, 20.856], [3.846, 3.904, 19.021], [5.622, 6.321, 22.253], [0.693, 8.933, 14.106], [8.165, 5.313, 15.138], [5.618, 1.068, 22.243], [9.191, 6.671, 16.648], [2.528, 1.404, 17.34], [0.362, -0.226, 22.613], [5.725, -0.192, 18.536], [3.906, 9.488, 18.969], [0.656, 2.486, 17.39], [7.224, 6.439, 18.397], [0.407, 9.081, 19.002], [7.429, 3.92, 19.101], [7.367, 5.025, 22.63], [9.119, 6.322, 22.252], [3.867, 2.214, 22.672], [3.87, 3.659, 21.147], [2.117, -0.18, 20.66], [9.158, 9.276, 17.048], [3.87, 5.024, 22.622], [5.209, 1.535, 17.759], [2.168, 0.157, 14.512], [2.502, 6.902, 14.546], [5.795, 8.726, 14.908], [0.981, 1.902, 12.686], [9.0, 8.088, 12.599], [4.932, 3.617, 12.725], [7.016, 1.551, 15.758], [6.74, 10.039, 14.09], [5.659, 4.07, 17.138], [4.131, 5.451, 14.474], [10.166, 2.434, 14.01]]}, "notes_on_the_results": {"known_limit": "Where our DFT code holds a lanthanide's 4f shell in the core, it uses pslibrary's PAW files with an added f projector. That projector was set by agreement with VASP, so a repeat in VASP isn't wholly independent. "}, "run_times": ["melt and quench of 2 cells with the learned potential PET-MAD, 64 runs (155 atoms): 2,982 to 7,378 s each on 4 vCPUs (AMD EPYC, Intel Xeon).", "r²SCAN relaxation in our DFT code, 128 runs (155 atoms): 131 to 1,157 s each on 16 vCPUs (AMD EPYC, Intel Xeon).", "HSE06 single point in our DFT code, 4 runs (155 atoms): 582 to 663 s each on 16 vCPUs (AMD EPYC)."]}